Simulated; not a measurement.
{"formula": "Sr2Pb2DyCu3O8", "space_group": "P4/mmm", "property": "relaxed structure and formation energy", "method": {"name": "r²SCAN+U (U = 3 eV on Cu)", "program": "our DFT code", "known_error": "On oxides, oxysalts and halides of mono- and divalent Cu in our tests, each left out of the fit of its elements' energies, it missed measured formation enthalpies by 0.02 eV per atom on average. Its competing phases and elements may have used one too. Put on one zero, their energies agreed within 0.13 meV per atom in nine of ten, but about one magnetic run in fifty ended in another state."}, "notes": ["A learned potential took the relaxation's first steps, and DFT finished it. No distortion of lower symmetry was looked for, except any that an order of spins or orbitals brings, so the crystal may be unstable against one.", "The values with spin–orbit coupling rest on a further run, with no atom moved and the spins started along c. All the others leave it out. In our tests on four compounds of Pb, formation energies lay 0.12 eV per atom below measured enthalpies on average without the coupling, and 0.03 below with it.", "The hull is built from a list of measured and predicted phases of these elements, in the same method. Most of those were relaxed by a learned potential and then loosely by DFT, which in a few left the potential's cell as it was.", "The energies of the metals with a U, and of O₂, F₂ and Cl₂, each have a shift that is fitted to measured formation enthalpies.", "A label such as Cu1 counts that element's sites, in the structure's order.", "Our list of phases has no other structure of this formula, so none was compared.", "Dy is calculated as trivalent, with its 4f electrons held in the core, so their moment and levels are left out. Its PAW file is pslibrary's, regenerated with an added f projector that was set by agreement with VASP.", "Holding 4f in the core leaves false steps in formation energy from one lanthanide to the next. In our tests against measurement, and relative to La₂O₃, the sesquioxides in plain r²SCAN are bound too weakly by 0.4 eV for each Pr, 0.25 for Nd and 0.1 for Sm, and too strongly by up to 0.1 for Tb to Er and 0.2 for Tm. Gd's and Lu's, with 4f in the valence, are 0.15 and 0.2 too weak on that scale. The steps are smaller in alloys. The energy above the hull mostly cancels these steps. A frozen 4f shell overstates the lanthanides' contraction. In our r²SCAN tests against measured cells, insulators' volumes were typically 2% too large with Pr or Nd and 1 to 2% too small with Dy to Tm, against 0.5% too large with Y, La or Lu.", "Its gap is called direct or indirect in the zone of the magnetic cell, which is twice as large as the crystal's primitive cell and folds its bands.", "In our tests on ten oxides and oxychlorides of divalent Cu, the gap in r²SCAN with a U missed measured ones by 0.4 eV on average, and was from 1.0 too narrow to 0.4 too wide.", "Its values with spin–orbit coupling are our DFT code's without it, plus the changes that VASP finds in r²SCAN+U, since our DFT code can't add it with our PAW files that hold 4f electrons in the core.", "r²SCAN+U can choose the wrong magnetic order, or give one to a crystal that really has none.", "Where Cu is beyond divalent, the gap and the moments can be false: r²SCAN with a U gave both to LaCuO₃, whose films are paramagnetic metals (Wang et al., arXiv:2504.07369, 2025)."], "caution": "Some of these results are doubtful; see the notes after them.", "values": {"formation_energy_eV_per_atom": -1.992, "energy_above_hull_meV_per_atom": 13, "band_gap_eV": 1.05, "gap_is_direct": false, "least_direct_gap_eV": 1.07, "density_g_per_cm3": 7.77, "volume_Å3_per_atom": 14.31, "magnetic_order_without_4f_moments": "antiferromagnetic", "kind_of_order_is_decided_in_this_method": true, "net_moment_without_4f_moments_μB_per_formula_unit": 0.0, "formation_energy_with_spin_orbit_eV_per_atom": -1.971, "band_gap_with_spin_orbit_eV": 0.96, "dimensions_of_bonding": 3, "is_polar": false, "nearest_neighbours_Å": {"Cu–O": 1.86, "Pb–O": 2.15, "Dy–O": 2.39, "Sr–O": 2.57}, "neighbours": {"Sr": "9 O (1 at 2.57, 4 at 2.73 and 4 at 2.78 Å)", "Pb": "5 O (1 at 2.15 and 4 at 2.69 Å)", "Dy": "8 O at 2.39 Å [DyO₈ cube]", "Cu1": "2 O at 1.86 Å (180° apart)", "Cu2": "5 O (4 at 1.91 and 1 at 2.31 Å) [CuO₅ square pyramid]", "O1": "1 Cu at 1.86 Å, 1 Sr at 2.57 Å and 4 Pb at 2.69 Å", "O2": "1 Pb at 2.15 Å, 1 Cu at 2.31 Å (Pb–O–Cu 180°) and 4 Sr at 2.73 Å", "O3": "2 Cu at 1.91 Å (168° apart), 2 Dy at 2.39 Å and 2 Sr at 2.78 Å"}, "shortest_distances_of_other_pairs_Å": {"Dy–Cu": 3.16, "Pb–Cu": 3.24, "Sr–Cu": 3.25, "Cu–Cu": 3.29, "Sr–Dy": 3.47, "Pb–Pb": 3.6, "Sr–Pb": 3.77, "Sr–Sr": 3.81, "Dy–Dy": 3.81}, "lowest_mixture_of_other_formulas": [{"formula": "SrCuO2", "space_group": "Cmcm", "share_of_atoms": 0.5, "formation_energy_eV_per_atom": -1.993, "structure_is_from": "the Materials Project"}, {"formula": "PbO", "space_group": "P4/nmm", "share_of_atoms": 0.25, "formation_energy_eV_per_atom": -1.322, "structure_is_from": "the Materials Project"}, {"formula": "Dy2O3", "space_group": "Ia-3", "share_of_atoms": 0.156, "formation_energy_eV_per_atom": -4.0, "structure_is_from": "the Materials Project"}, {"formula": "Cu2O", "space_group": "Pn-3m", "share_of_atoms": 0.094, "formation_energy_eV_per_atom": -0.575, "structure_is_from": "the Materials Project"}], "energy_above_that_mixture_meV_per_atom": 13}, "structure": {"cell": {"a": 3.806, "c": 15.803}, "sites": [["Sr", "2g", 0, 0, 0.2194], ["Pb", "2h", 0.5, 0.5, 0.3861], ["Dy", "1a", 0, 0, 0], ["Cu", "1b", 0, 0, 0.5], ["Cu", "2h", 0.5, 0.5, 0.1042], ["O", "2g", 0, 0, 0.3821], ["O", "2h", 0.5, 0.5, 0.2502], ["O", "4i", 0, 0.5, 0.0912]], "relaxed_in": "r²SCAN+U (U = 3 eV on Cu)", "before_relaxation": {"source": "a calculated one from the Materials Project", "space_group": "P4/mmm", "cell": {"a": 3.834, "c": 16.031}, "sites": [["Sr", "2g", 0, 0, 0.2204], ["Pb", "2h", 0.5, 0.5, 0.3869], ["Dy", "1a", 0, 0, 0], ["Cu", "1b", 0, 0, 0.5], ["Cu", "2h", 0.5, 0.5, 0.1035], ["O", "2g", 0, 0, 0.3836], ["O", "2h", 0.5, 0.5, 0.2503], ["O", "4i", 0, 0.5, 0.0908]]}}, "notes_on_the_results": {"notes": ["The formation energy is relative to fcc Sr (ferromagnetic in r²SCAN, unlike the real metal; the moments lower it by about 8 meV per atom), fcc Pb, hcp Dy (taken without spin, though weak 5d moments would lower it by about 20 meV per atom), Cu's fitted energy and O₂'s fitted energy.", "The relaxed crystal is itself among the listed phases, one from the Materials Project, and the Materials Project or the COD lists a sample in its space group.", "Occupations of the d shells' natural orbitals, out of 1 for each spin, with U = 3 eV on Cu: Cu1, 1.00 × 2, 0.99 × 2, 0.87 in both spins; Cu2, majority 1.00 × 3, 0.98, 0.97 and minority 1.00 × 3, 0.97, 0.43.", "The electrons with a U may settle in several states, and this is the lowest that a search found in this cell.", "In VASP's r²SCAN+U, the gap with spin–orbit coupling is 1.32 eV, against 1.41 eV without it. VASP's runs for spin–orbit coupling didn't start from its filling of the orbitals, and with a U they may have ended in others."]}, "run_times": {"relaxation_and_ground_state": ["Our DFT code, r²SCAN+U single point, 8 runs: from 15 s (16 atoms, 36 k-points, spin-polarised) to 35 s (16 atoms, 144 k-points, spin-polarised, light settings) on 4 vCPUs (AMD EPYC), summing to 3.4 min.", "Our DFT code, r²SCAN+U single point, 11 runs (spin-polarised): from 18 s to 50 s (both of those: 32 atoms, 72 k-points, light settings) on 16 vCPUs (AMD EPYC), summing to 5.3 min.", "Our DFT code, r²SCAN+U search for the lowest filling of the orbitals, 2 runs (spin-polarised, light settings): 18 s (32 atoms, 9 k-points) and 73 s (16 atoms, 16 k-points) on 4 vCPUs (AMD EPYC).", "Our DFT code, r²SCAN+U relaxation, 2 runs (spin-polarised): 20 s (32 atoms, 18 k-points, 6 steps) and 63 s (16 atoms, 196 k-points, 8 steps) on 16 vCPUs (AMD EPYC).", "Our DFT code, r²SCAN+U single point with band energies, 2 runs (32 atoms, 100 k-points, spin-polarised): 30 s (bands at 6 k-points) and 35 s (bands at 25 k-points) on 16 vCPUs (AMD EPYC)."]}}